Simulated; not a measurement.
{"film": "amorphous Al₂SiO₅", "gas": "Kr", "method": "Plane-wave PAW DFT in VASP 6.6.1, at Γ, in fixed periodic cells with one neutral molecule or atom of the gas. The learned potential PET-MAD-S 1.6, with D3, proposed the sites and paths, and chose the optimiser's steps. Any structure here was then relaxed on r²SCAN+rVV10's own forces, with a cutoff of 400 eV and VASP's standard PAW datasets for most non-metals. Those settings also gave the vibrations, and leave multiple bonds such as N₂'s about 1% too long. Energies are single points at those structures, with more accurate datasets and a cutoff of 600 eV, in r²SCAN+rVV10, rev-vdW-DF2, PBE0-D3(BJ) and r²SCAN. The last lacks long-range dispersion, and any of them may prefer another site or path than the first's. Spin is assumed to be absent. Energies have no zero-point or thermal term, unless they say so.", "cells": "The film is modelled by 6 periodic cells, with no surface, which were chosen from 8 for a low energy, a wide gap and few dangling bonds. First the learned potential PET-MAD-S 1.6 quenched them from the melt at a median of about 70 K/ps, with springs to keep hot anions from pairing. r²SCAN, in an earlier build of our DFT code, then aged each by keeping whichever of over 100 local disturbances lowered it, and r²SCAN+rVV10 relaxed it to zero stress. This case tried 5 of them, with their atoms relaxed again in VASP.", "check_against_measurements": "This case has no verdict of its own. r²SCAN+rVV10's medians, with zero-point energy, were compared with measurements by marks that were set beforehand. Plain, melt-quenched amorphous SiO₂ passes, against silica glass. For He, Ne, H₂, O₂, Ar and N₂ the barriers to diffusion are off by 0.11 eV (14%) on average, and the permeabilities, at 200 to 1,000 °C, by a factor of 5. With Kr too, the permeabilities' activation energies are off by 0.16 eV (19%). Ar's barriers are too high, and O₂'s and N₂'s too low. SiO₂ of ordinary density that was built by bond switching is too open: its permeabilities are about 30 times too high, and their activation energies just miss their mark of 25%. A looser set of four barriers to diffusion, whose real films may differ from these cells, is off by 44%, and misses its mark of 35%. He's in amorphous ZrSiO₄ is within 1%, and water's is too low by under 10% in SiO₂ and by about a quarter in porous SiCOH, but H₂'s in hydrogenated carbon is six times too high. Against membranes that probably have pores or defects, with no mark, the activation energies of He and H₂ in SiC:H are six to eight times too high, and in the most methylated SiCOH, He's is about 20% too high and CO₂'s a third of the measured one. So a deposited film may pass a gas far more easily than these cells do.", "known_errors": "These are of the barrier to permeation in r²SCAN+rVV10, with percentages of the values' mean size. A case's cells scatter by 0.42 eV (37%) on average, as a standard deviation, so a median of five is itself rough. In cells of 22 films, nearly all of light elements, eight k-points or single points in a second code (our DFT code) each moved it by under 0.01 eV (under 1%) on average. Relaxing at the final settings moved it by 0.02 eV (1%), mostly through one cell that fell by a fifth. In the learned potential, eight copies of the cell with one molecule lowered it by 0.04 eV (3%) on average, and by up to 0.12 eV, in the 20 that converged. A harder search from another seed gave the same value, to 0.03 eV, in 24 of 28 cells, a lower one in two, a higher one in one, and no path in one. ", "film_alone": {"atoms_in_a_cell": {"Al": 28, "O": 70, "Si": 14}, "density_g_per_cm3": 2.81, "median_gap_at_Γ_eV": {"r²SCAN+rVV10": 4.51, "rev-vdW-DF2": 3.9, "PBE0-D3(BJ)": 6.47, "r²SCAN": 4.6}}, "definitions": "A cell's path is the lowest that was found on which the gas can go on without end, in any one direction, through the periodic film. A window is a narrow place between two voids, and a top is a maximum of the energy along a path. The barrier to permeation is the highest top's energy minus the free gas's, and is negative where the whole path lies below that. The barrier to diffusion is that top's energy minus the cell's lowest site's, for a gas that has come to equilibrium among the sites. The gas has to stay whole, with no new covalent bond, though it may bind to a metal's ion, and H₂O, NH₃, HF and H₂ to any cation. Nothing here includes pinholes, cracks, grain boundaries, pores wider than a cell or transport after a reaction, any of which can carry far more in a real film. The potential searched the windows, dropping any hop in which the gas reacts, and it alone shows that a path joins up. DFT converged those of its tops that could be the highest, and their rivals, and then relaxed to both sides of the highest. A ring is a loop of the film's bonds at that top. The gas is followed in straight lines from the top to the minima on both sides, and may cross the smallest ring well before or after the top, which counts only if that ring is still whole. A larger ring is also named if one was found around the gas at the top. A top's lowest vibration is taken for the one along the path, and is left out. The gas's vibrations are harmonic, with the film held. One whose force constant is negative or under 0.05 eV/Å² is listed as soft, and is raised to that wherever it's used. The film's strain energy is that of its atoms as they stand, with the gas taken away, minus the relaxed film's. Two of the film's atoms count as bonded up to 0.33 Å beyond their covalent radii's sum, but not a metal to a metal, Si or Ge, nor two cations that only share an edge. A bond is listed as broken or made only if their distance also changes by more than 0.5 Å.", "cells_with_a_value": 5, "doubts": ["Some of these results are doubtful; see the notes after them."], "median_barrier_to_permeation_eV": {"r²SCAN+rVV10": 3.57, "rev-vdW-DF2": 3.74, "PBE0-D3(BJ)": 3.43, "r²SCAN": 3.91}, "methods_with_dispersion_agree_on_that": {"on_the_sign": true, "spread_eV": 0.31, "as_a_percent_of_r²SCAN+rVV10's": 9}, "median_barrier_to_diffusion_eV": {"r²SCAN+rVV10": 3.53, "rev-vdW-DF2": 3.77, "PBE0-D3(BJ)": 3.31, "r²SCAN": 3.53}, "r²SCAN+rVV10's_medians_with_the_gas's_zero-point_energy_eV": {"permeation": 3.59, "diffusion": 3.54}, "rough_permeability": {"about": "By transition-state theory at each cell's highest top alone: (kT/h) × (q_top/q_gas) × exp(−E/kT) × L²/(3V) ÷ RT. E is the barrier to permeation with no zero-point energy, L the path's repeat and V the cell's volume. q_top is the partition function of the gas's vibrations there, less the lowest, and q_gas the free ideal gas's in a unit volume, both from the bottoms of their wells. Every method takes r²SCAN+rVV10's vibrations. For a dilute gas, the flux through a film is this times the difference in pressure, divided by the thickness. It leaves out other paths and tops, tunnelling, the film's own motion and any change in the film on heating. It's therefore uncertain by a power of ten at best, and by many where the barrier is high, the film is cold or the cells differ.", "median_log10_of_mol_per_m_s_Pa": {"25 °C": {"r²SCAN+rVV10": -75.3, "rev-vdW-DF2": -78.2, "PBE0-D3(BJ)": -72.9, "r²SCAN": -81.1}, "200 °C": {"r²SCAN+rVV10": -52.9, "rev-vdW-DF2": -54.7, "PBE0-D3(BJ)": -51.4, "r²SCAN": -56.5}, "400 °C": {"r²SCAN+rVV10": -41.5, "rev-vdW-DF2": -42.8, "PBE0-D3(BJ)": -40.4, "r²SCAN": -44.1}, "900 °C": {"r²SCAN+rVV10": -30.0, "rev-vdW-DF2": -30.7, "PBE0-D3(BJ)": -29.4, "r²SCAN": -31.5}}, "r²SCAN+rVV10's_in_each_cell": {"25 °C": [-104.8, -92.9, -70.8, -68.1, -75.3], "200 °C": [-71.5, -64.0, -50.0, -48.2, -52.9], "400 °C": [-54.6, -49.3, -39.4, -38.1, -41.5], "900 °C": [-37.5, -34.4, -28.7, -27.9, -30.0]}}, "by_cell": {"cell 1": {"search": "The potential tried 74 windows and relaxed 35 hops among 42 sites, in 27,546 force calls. The path repeats after 10.5 Å. DFT was run at 2 of its 7 tops, and at 2 of rival paths.", "highest_top": {"energy_above_the_free_gas_eV": {"r²SCAN+rVV10": 5.31, "rev-vdW-DF2": 5.31, "PBE0-D3(BJ)": 5.24, "r²SCAN": 5.68}, "r²SCAN+rVV10": {"it_is": "a converged saddle", "zero-point_energy_above_the_free_gas's_eV": 0.02, "gas's_wavenumbers_per_cm": [180, 210], "nearest_contacts_Å": "Kr···Al 2.42, Kr···O 2.58, Kr···O 2.69, Kr···O 2.84, Kr···O 2.87, Kr···O 2.93", "gas's_Bader_charge": -0.02, "from_its_centre_to_the_untouched_film's_nearest_atom_Å": 1.09, "film's_largest_move_Å": "O 2.01", "film's_strain_energy_eV": 4.23, "film's_bonds_changed": {"broken": {"Al–O": 3}, "made": {"Al–O": 2}}, "film's_atoms_within_4_Å_of_that_centre": "Al 1.95 1.17 -0.81; O 1.29 -2.16 -0.58; O -2.68 0.04 0.27; O -1.29 2.22 1.22; O 1.00 2.60 -0.70; O -1.58 -2.43 0.43; O 2.64 1.16 0.72; Al -2.45 1.66 -0.32; Si -2.46 -1.22 1.21; Al 0.31 2.88 0.98; Al -0.01 -3.09 -0.09; O 2.39 0.00 -1.98; O -1.66 -1.00 2.58; O -1.44 2.79 -1.24; Al 2.17 -1.98 -2.01; O 0.96 2.57 2.60; O -1.56 -1.89 -2.94; O -1.67 0.72 -3.55"}}, "barrier_to_diffusion_eV": {"r²SCAN+rVV10": 4.12, "rev-vdW-DF2": 4.09, "PBE0-D3(BJ)": 4.04, "r²SCAN": 4.11}, "the_step_across_that_top_in_r²SCAN+rVV10": {"gas's_move_Å": 4.4, "film's_largest_move_Å": 1.6, "smallest_ring_found_that_the_gas_passes_through": "Al₅SiO₆", "top_above_the_minima_on_its_two_sides,_at_the_relaxations'_settings_eV": [1.44, 4.05]}}, "cell 2": {"search": "The potential tried 73 windows and relaxed 29 hops among 32 sites, in 22,246 force calls. The path repeats after 11.0 Å. DFT was run at 2 of its 4 tops, and at 5 of rival paths.", "highest_top": {"energy_above_the_free_gas_eV": {"r²SCAN+rVV10": 4.61, "rev-vdW-DF2": 4.43, "PBE0-D3(BJ)": 4.61, "r²SCAN": 4.99}, "r²SCAN+rVV10": {"it_is": "a converged saddle", "zero-point_energy_above_the_free_gas's_eV": 0.02, "gas's_wavenumbers_per_cm": [160, 220], "nearest_contacts_Å": "Kr···Al 2.60, Kr···O 2.60, Kr···O 2.69, Kr···Al 2.69, Kr···O 2.70, Kr···O 2.71", "gas's_Bader_charge": -0.04, "from_its_centre_to_the_untouched_film's_nearest_atom_Å": 1.37, "film's_largest_move_Å": "O 1.40", "film's_strain_energy_eV": 2.85, "film's_bonds_changed": {"broken": {"Al–O": 1}}, "film's_atoms_within_4_Å_of_that_centre": "Al -1.06 -1.19 -2.05; O 1.69 -0.24 1.97; O -1.07 0.56 -2.40; Al 2.54 -0.68 0.59; O 2.08 -1.50 -0.84; O -2.42 1.16 0.39; Al -1.71 1.74 -1.20; O -0.98 0.18 2.70; O -0.33 2.69 1.60; O -0.91 -2.84 -1.08; Si 0.65 0.08 3.12; Al -1.93 1.64 2.03; O -2.77 -1.26 -1.26; Si 1.96 -1.54 -2.45; O 0.39 -1.83 -2.97; O 2.44 2.75 0.56; Al -3.71 0.30 -0.62; O 3.77 0.54 0.06; O -1.45 3.42 -0.90; O 2.27 -0.13 -3.08; Al 1.04 3.67 0.94; Al -1.62 -1.45 3.29"}}, "barrier_to_diffusion_eV": {"r²SCAN+rVV10": 4.25, "rev-vdW-DF2": 3.95, "PBE0-D3(BJ)": 4.24, "r²SCAN": 4.28}, "the_step_across_that_top_in_r²SCAN+rVV10": {"gas's_move_Å": 4.7, "film's_largest_move_Å": 0.6, "smallest_ring_found_that_the_gas_passes_through": "Al₄Si₂O₆", "top_above_the_minima_on_its_two_sides,_at_the_relaxations'_settings_eV": [1.76, 3.61]}}, "cell 3": {"search": "The potential tried 71 windows and relaxed 12 hops among 37 sites, in 12,089 force calls. The path repeats after 11.6 Å. DFT was run at 1 of its 4 tops, and at 1 of rival paths.", "highest_top": {"energy_above_the_free_gas_eV": {"r²SCAN+rVV10": 3.31, "rev-vdW-DF2": 3.65, "PBE0-D3(BJ)": 3.12, "r²SCAN": 3.63}, "r²SCAN+rVV10": {"it_is": "a converged saddle", "zero-point_energy_above_the_free_gas's_eV": 0.02, "gas's_wavenumbers_per_cm": [150, 190], "nearest_contacts_Å": "Kr···Al 2.56, Kr···O 2.72, Kr···Al 2.76, Kr···O 2.77, Kr···O 2.77, Kr···O 2.85", "gas's_Bader_charge": 0.0, "from_its_centre_to_the_untouched_film's_nearest_atom_Å": 0.95, "film's_largest_move_Å": "O 2.00", "film's_strain_energy_eV": 2.65, "part_of_that_which_stays_once_the_film_is_relaxed_without_the_gas_eV": 0.17, "film's_bonds_changed": {"broken": {"Al–O": 1}, "made": {"Al–O": 2, "Si–O": 1}}, "film's_atoms_within_4_Å_of_that_centre": "Al -1.31 1.96 -0.99; O 0.09 2.72 -0.04; Al -0.16 -2.55 -1.03; O -1.62 -1.68 -1.50; O 1.15 -2.52 0.10; O 2.02 1.47 1.38; O -1.02 -2.06 1.88; O 1.48 -0.88 2.54; O -2.38 0.86 -1.79; Si 1.00 2.73 1.38; Si 2.57 0.11 2.02; O -2.55 2.13 0.30; O 3.45 -0.35 0.68; O -0.06 2.51 2.54; Al 0.45 -2.25 2.77; Si -2.89 -0.69 -2.22; O 0.24 -2.63 -2.78; O -1.21 -3.70 -0.09; O -3.87 -0.64 -0.75"}}, "barrier_to_diffusion_eV": {"r²SCAN+rVV10": 3.53, "rev-vdW-DF2": 3.77, "PBE0-D3(BJ)": 3.31, "r²SCAN": 3.53}, "the_step_across_that_top_in_r²SCAN+rVV10": {"gas's_move_Å": 5.9, "film's_largest_move_Å": 0.6, "smallest_ring_found_that_the_gas_passes_through": "Al₃Si₄O₇", "top_above_the_minima_on_its_two_sides,_at_the_relaxations'_settings_eV": [1.64, 3.37]}}, "cell 4": {"search": "The potential tried 75 windows and relaxed 31 hops among 28 sites, in 23,599 force calls. The path repeats after 15.9 Å. DFT was run at 2 of its 7 tops, and at 0 of rival paths.", "highest_top": {"energy_above_the_free_gas_eV": {"r²SCAN+rVV10": 3.16, "rev-vdW-DF2": 3.33, "PBE0-D3(BJ)": 3.08, "r²SCAN": 3.49}, "r²SCAN+rVV10": {"it_is": "a converged saddle", "zero-point_energy_above_the_free_gas's_eV": 0.02, "gas's_wavenumbers_per_cm": [180, 210], "nearest_contacts_Å": "Kr···O 2.62, Kr···O 2.71, Kr···Si 2.74, Kr···O 2.76, Kr···Al 2.83, Kr···O 2.86", "gas's_Bader_charge": -0.02, "from_its_centre_to_the_untouched_film's_nearest_atom_Å": 1.93, "film's_largest_move_Å": "O 1.09", "film's_strain_energy_eV": 1.43, "part_of_that_which_stays_once_the_film_is_relaxed_without_the_gas_eV": 0.21, "film's_bonds_changed": {"broken": {"Al–O": 1}, "made": {"Al–O": 1}}, "film's_atoms_within_4_Å_of_that_centre": "O 1.18 0.05 -2.34; O 1.60 0.99 1.94; Si -2.23 -1.01 1.21; O -0.93 -1.11 2.35; Al 0.73 -0.34 2.71; O 1.68 2.25 -0.52; O -2.82 0.22 0.43; Al -2.43 1.18 -0.97; O -1.76 0.05 -2.32; Al -0.25 -0.79 -2.83; Si 2.32 0.91 -1.57; O -1.92 -2.23 0.25; O 3.06 0.10 -0.41; O 2.05 -1.39 2.02; O -0.30 -2.56 -2.18; Al 3.16 0.00 1.37; O -2.31 2.67 0.02; Al 2.29 2.46 1.28; Al -1.59 -3.21 -1.05; Si 0.90 3.60 -1.15"}}, "barrier_to_diffusion_eV": {"r²SCAN+rVV10": 2.64, "rev-vdW-DF2": 2.67, "PBE0-D3(BJ)": 2.54, "r²SCAN": 2.63}, "the_step_across_that_top_in_r²SCAN+rVV10": {"gas's_move_Å": 5.8, "film's_largest_move_Å": 0.4, "smallest_ring_found_that_the_gas_passes_through": "Al₄Si₂O₆", "top_above_the_minima_on_its_two_sides,_at_the_relaxations'_settings_eV": [1.98, 1.93]}}, "cell 5": {"search": "The potential tried 73 windows and relaxed 51 hops among 38 sites, in 27,698 force calls. The path repeats after 11.0 Å. DFT was run at 1 of its 10 tops, and at 0 of rival paths.", "highest_top": {"energy_above_the_free_gas_eV": {"r²SCAN+rVV10": 3.57, "rev-vdW-DF2": 3.74, "PBE0-D3(BJ)": 3.43, "r²SCAN": 3.91}, "r²SCAN+rVV10": {"it_is": "a converged saddle", "zero-point_energy_above_the_free_gas's_eV": 0.03, "gas's_wavenumbers_per_cm": [190, 220], "nearest_contacts_Å": "Kr···O 2.56, Kr···Si 2.62, Kr···O 2.67, Kr···O 2.69, Kr···O 2.80, Kr···O 2.82", "gas's_Bader_charge": -0.01, "from_its_centre_to_the_untouched_film's_nearest_atom_Å": 2.19, "film's_largest_move_Å": "O 1.00", "film's_strain_energy_eV": 1.27, "part_of_that_which_stays_once_the_film_is_relaxed_without_the_gas_eV": 0.28, "film's_bonds_changed": {"broken": {"Al–O": 1}, "made": {"Al–O": 1}}, "film's_atoms_within_4_Å_of_that_centre": "O -1.87 -1.69 0.42; Si -0.36 1.58 2.06; O -0.73 2.44 0.80; O 0.92 0.73 -2.42; O 1.33 1.24 2.14; O -1.07 -1.37 -2.21; Si 0.48 -0.94 -2.62; O 2.85 -0.01 -0.07; O -1.47 0.43 2.43; O 1.54 -1.69 -1.74; O 1.66 -1.78 1.57; Al 2.38 -0.20 1.64; Al 2.48 0.96 -1.48; Si -1.86 -2.23 -1.06; Al -2.83 -0.59 1.41; Al -0.94 3.32 -0.68; O -3.65 0.25 0.12; O -0.95 2.70 -2.45; Al 3.28 -1.56 -1.25; Si 2.01 -3.25 1.07"}}, "barrier_to_diffusion_eV": {"r²SCAN+rVV10": 2.56, "rev-vdW-DF2": 2.63, "PBE0-D3(BJ)": 2.38, "r²SCAN": 2.54}, "the_step_across_that_top_in_r²SCAN+rVV10": {"gas's_move_Å": 6.4, "film's_largest_move_Å": 1.1, "smallest_ring_found_that_the_gas_passes_through": "Al₃Si₃O₆", "top_above_the_minima_on_its_two_sides,_at_the_relaxations'_settings_eV": [0.62, 2.38]}}}, "notes_on_the_results": {"doubts": ["At cell 1's lowest site, the film has settled 0.03 eV below its first form, even with the gas taken out, so that energy counts from the settled film.", "In cell 4, r²SCAN+rVV10 confirmed no saddle at 1 of the path's tops, and slid well aside and below the proposal there, so the value may be too low.", "At cell 5's lowest site, the film has settled 0.06 eV below its first form, even with the gas taken out, so that energy counts from the settled film."]}, "run_times": ["r²SCAN+rVV10 relaxation and vibrations of the free gas, in VASP (1 atoms): 47 s on 16 vCPUs (AMD EPYC).", "single points in r²SCAN+rVV10, then rev-vdW-DF2, then r²SCAN, then PBE0-D3(BJ), in VASP, 18 runs (1 to 113 atoms): 177 to 1,590 s each on 16 vCPUs (AMD EPYC, Intel Xeon).", "r²SCAN+rVV10 relaxation of the film alone, in VASP, 13 runs (112 atoms): 148 to 907 s each on 16 vCPUs (AMD EPYC, Intel Xeon).", "the search for sites and paths with the learned potential PET-MAD-S 1.6, 5 runs (113 atoms): 2,730 to 6,962 s each on 16 vCPUs (AMD EPYC, Intel Xeon).", "r²SCAN+rVV10 relaxation of the gas at a site, in VASP, 11 runs (113 atoms): 145 to 293 s each on 16 vCPUs (AMD EPYC, Intel Xeon).", "r²SCAN+rVV10 search for the saddle at a top, in VASP, 16 runs (113 atoms): 313 to 2,130 s each on 16 vCPUs (AMD EPYC, Intel Xeon).", "r²SCAN+rVV10 relaxations from both sides of the highest top, in VASP, 5 runs (113 atoms): 1,562 to 2,822 s each on 16 vCPUs (AMD EPYC, Intel Xeon).", "single points in r²SCAN+rVV10, in VASP, 10 runs (112 atoms): 185 to 396 s each on 16 vCPUs (AMD EPYC, Intel Xeon).", "r²SCAN+rVV10 vibrations of the gas in the held film, in VASP, 10 runs (113 atoms): 351 to 666 s each on 16 vCPUs (AMD EPYC)."]}